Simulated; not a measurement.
{"formula": "ScNi2RhB", "space_group": "P4/mmm", "property": "optical response and colour of a metal", "method": {"name": "r²SCAN", "program": "dft", "known_error": "In our tests on 21 metals, its reflectance near 633 nm missed the measured one by 4 percentage points in the median, but by 19 to 28 in copper, TiN and AuAl₂, and in an earlier test by 38 in VN."}, "notes": ["The spectrum is that of independent particles, without local fields or spin–orbit coupling. The free electrons' damping isn't calculated, but taken as 0.1 eV. The transitions between bands are smeared by 0.1 eV, and their lifetimes, which would smooth peaks and dips, are left out.", "A reflectance is a flat surface's at normal incidence, and the colour is that of its mirror reflection in daylight. They and ε are means over polarisations. The film is free-standing and has that mean ε, and the sunlight is AM1.5G. The sphere is far smaller than the wavelength, and a value for a range is a mean over photon energy.", "These are the figures of the magnetic order that is given, and can change much with that order. The plasma energy and colour can be far off if the moments are false.", "The lowest plasmon is taken as the first energy at which ε₁ rises through zero with an ε₂ under 2, or under 5 if that zero is sharp. The strongest peak of energy loss can lie far higher. Over 8 eV ε₁ often grazes zero, so the plasmon can be many eV wide, and another zero could have counted. Its energy hasn't been tested against measurement."], "caution": "The crystal's structure or ground state is in some doubt; see the notes after the results.", "values": {"unscreened_plasma_energy_of_free_electrons_eV": 3.61, "least_unscreened_plasma_energy_over_polarisations_eV": 3.53, "polarisation_of_plasmon_and_onset": "none, as they are those of the mean ε", "lowest_plasmon_eV": 15.2, "interband_onset_eV": null, "reflectance_percent": {"450 nm": 47, "550 nm": 52, "633 nm": 57, "650 nm": 57}, "permittivity_at_633_nm": {"ε1": 2.0, "ε2": 28}, "interband_ε2": {"0.5 eV": 30, "0.75 eV": 19, "1 eV": 19, "1.25 eV": 25, "1.5 eV": 22, "2 eV": 26, "3 eV": 15, "5 eV": 8.2}, "colour_CIELAB": {"L*": 78, "a*": 3, "b*": 6, "C*": 6}, "sunlight_absorbed_by_an_opaque_piece_percent": 47, "daylight_through_a_10_nm_film_percent": 23, "width_of_hyperbolic_range_eV": 0.0, "absorption_of_a_small_sphere_in_water_um2_per_um3": {"400 to 700 nm": 14, "700 to 1350 nm": 4.6}, "mean_interband_ε2_from_800_to_2500_nm": 22}, "structure": {"cell": {"a": 3.9, "c": 4.068}, "sites": [["Sc", "1a", 0, 0, 0], ["Ni", "2e", 0, 0.5, 0.5], ["Rh", "1c", 0.5, 0.5, 0], ["B", "1d", 0.5, 0.5, 0.5]], "relaxed_in": "r²SCAN", "starting_structure": "a calculated one from the Alexandria database"}, "ground_state": {"method": "r²SCAN", "program": "dft", "energy_above_hull_meV_per_atom": 97, "magnetic_order": "antiferromagnetic", "kind_of_order_is_decided_in_this_method": false}, "notes_on_the_results": {"notes": ["The free electrons' plasma energy is 3.61 eV (3.5 across c and 3.8 along c). The mean ε₁ first rises through zero at 0.80 eV, but with an ε₂ of 21 that is too damped to count as a plasmon. The lowest zero that is sharp, or has little loss, is the plasmon at 15.20 eV.", "Up to 8 eV, the mean ε₂ of the transitions between bands has local peaks of 29 at 1.9 eV and 13 at 4.5 eV. It is already over 1 at 0.3 eV, the lowest energy that is looked at, so no onset is given. A clear window, in which it stays under 1 just above the plasmon, is looked for only where the plasmon lies under 5 eV.", "At 633 nm, depending on the polarisation, it reflects 55% across c and 62% along c, a contrast of 6 points by the unrounded values.", "Between 0.5 and 5 eV, a small sphere of it in water absorbs with its most prominent peak at 3.80 eV, where its cross-section for each volume is 41 μm² per μm³ and ε is −0.01 + 8.3i for the polarisation that absorbs most. By 5 eV that cross-section has risen further, to 66. The sphere's plasmon needs ε₁ near −3.5 and a small ε₂.", "From 5.66 eV to 6.58 eV, ε₁ is negative for one polarisation and positive for another, and that is the widest of several such stretches. But to count as hyperbolic it has to be larger in size than ε₂ in both, and no such range is 0.05 eV wide. Within that stretch it comes nearest at 6.20 eV, where ε is 0.79 + 6.0i across c and −3.7 + 6.9i along c.", "The remaining notes are on the crystal's structure and ground state.", "The magnetic order is undecided, since the lowest states are too close to rank with confidence. DFT often gives a metal weak moments that the real one lacks, so this one's may not be real."]}, "run_times": {"this_property": ["r²SCAN single point with independent-particle optics (5 atoms, 1,400 k-points, 700-point k-mesh for the optics, 76 bands, k·p interpolation between the k-points, spin-polarised): 97 s on 4 vCPUs (Intel Xeon)."]}}